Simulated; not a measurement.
{"formula": "CoIr2Ga4", "space_group": "R-3m", "property": "electric field gradients and quadrupole couplings", "method": {"name": "r²SCAN", "program": "dft", "known_error": "These runs use the DFT code's usual PAW data, as the ground state did."}, "notes": ["The gradients are for atoms at rest. Vzz is the tensor's principal value of largest size. A coupling is the size of eQVzz/h, for the isotope's tabulated quadrupole moment Q (Stone, IAEA, INDC(NDS)-0833, 2021). A site's number counts its element's sites in the structure's order.", "Spin–orbit coupling is left out, which can move the gradients at and beside Ir. In our tests it moved some heavy elements' by next to nothing, and Bi's in Bi₂Se₃ by over half.", "The gradients are those of the magnetic state, whose order, uneven filling of the orbitals or slight distortion can give a site a gradient or an asymmetry that the structure's symmetry forbids. Where it makes a site's atoms differ, the largest is given. An NQR line leaves out the hyperfine field of that order, which would split it.", "The remaining notes are on the crystal's structure and ground state.", "r²SCAN puts the magnetic metals Cr, Fe and Co too low in energy beside many of their compounds, so one that has been made can seem unstable, most of all where that element is among its competing phases.", "r²SCAN can give a metal moments that are too large, or that the real one lacks, and can choose the wrong order."], "caution": "Some of these results are doubtful; see the notes after them.", "structure": {"cell": {"a": 4.201, "c": 20.168}, "sites": [["Co", "3a", 0, 0, 0], ["Ir", "6c", 0, 0, 0.2545], ["Ga", "6c", 0, 0, 0.129], ["Ga", "6c", 0, 0, 0.3825]], "relaxed_in": "r²SCAN", "starting_structure": "a calculated one from the Alexandria database"}, "values": {"sites": {"Co": {"Vzz_1e21_V_per_m2": 0.28, "asymmetry": 0.0, "isotope": "59Co", "quadrupole_coupling_size_MHz": 2.83, "highest_NQR_line_MHz": 0.607}, "Ir": {"Vzz_1e21_V_per_m2": 2.07, "asymmetry": 0.0, "Vzz_axis": "along c (towards a neighbouring Ga)", "isotope": "191Ir", "quadrupole_coupling_size_MHz": 40.8, "highest_NQR_line_MHz": 20.4}, "Ga1": {"Vzz_1e21_V_per_m2": -5.52, "asymmetry": 0.0, "isotope": "69Ga", "quadrupole_coupling_size_MHz": 22.8, "highest_NQR_line_MHz": 11.4}, "Ga2": {"Vzz_1e21_V_per_m2": 6.03, "asymmetry": 0.0, "isotope": "69Ga", "quadrupole_coupling_size_MHz": 24.9, "highest_NQR_line_MHz": 12.5}}}, "ground_state": {"method": "r²SCAN", "program": "dft", "energy_above_hull_meV_per_atom": 42, "magnetic_order": "ferromagnetic"}, "notes_on_the_results": {"notes": ["At Ir, a coarser mesh of k-points changes the gradient by 8%.", "By Löwdin's projections in the DFT code, Ir's d orbitals hold 8.19 electrons, and dxy + dx²−y² − (dxz + dyz)/2 − dz² is 0.00, with z along the axis of Vzz. These counts move charge from anions to cations, so they compare only between sites with like neighbours, and to about 0.03 electron. A positive imbalance makes Vzz more positive, but uneven p orbitals, which aren't counted, often outweigh it.", "The gradient at Ir is less sure than the known error says.", "At Co, Ga1 and Ga2, a coarser mesh of k-points may change the gradient by up to a quarter, or by 0.04 × 10²¹ V/m² where it is small."]}, "run_times": {"this_property": ["r²SCAN single point with electric field gradients (7 atoms, 4,000 k-points, spin-polarised): 54 s on 16 vCPUs (Intel Xeon).", "r²SCAN single point with electric field gradients on a coarser k-mesh as a check (7 atoms, 2,048 k-points, spin-polarised): 2.6 min on 4 vCPUs (Intel Xeon).", "r²SCAN single point (7 atoms, 864 k-points, spin-polarised): 75 s on 4 vCPUs (AMD EPYC).", "Together these used 30 vCPU-minutes."]}}